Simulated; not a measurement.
{"formula": "Sc3PtZn3Si2", "space_group": "P-62m", "property": "electric field gradients and quadrupole couplings", "method": {"name": "r²SCAN", "program": "our DFT code", "known_error": "In our tests on 74 crystals, 83 quadrupole couplings of various elements lay typically 10% from the measured ones, and within 25% four times in five, though small ones can be far off."}, "notes": ["The gradients are for atoms at rest. Vzz is the tensor's principal value of largest size. A coupling is the size of eQVzz/h, for the isotope's tabulated quadrupole moment Q (Stone, IAEA, INDC(NDS)-0833, 2021). The gradients are calculated with harder PAW data than usual, which can change the gradients at elements other than Pt by about a tenth.", "Spin–orbit coupling is left out, which can move the gradients at and beside Pt. In our tests it moved some heavy elements' by next to nothing, and Bi's in Bi₂Se₃ by over half.", "The gradient at Pt is what is left of large parts that cancel. In our repeats of gradients over 0.3 × 10²¹ V/m² that passed our other checks, our DFT code's and VASP's sizes differed by over a quarter at 3 of 36 sites of Pd and 12 of 55 of Pt."], "caution": "Some of these results are doubtful; see the notes after them.", "structure": {"cell": {"a": 6.561, "c": 4.056}, "sites": [["Sc", "3f", 0.4181, 0, 0], ["Pt", "1a", 0, 0, 0], ["Zn", "3g", 0.752, 0, 0.5], ["Si", "2d", "1/3", "2/3", 0.5]], "relaxed_in": "r²SCAN", "starting_structure": "a guess, made by putting other elements into another crystal's structure, and relaxing or resizing it with learned potentials"}, "values": {"sites": {"Sc": {"Vzz_1e21_V_per_m2": 1.29, "asymmetry": 0.08, "isotope": "45Sc", "quadrupole_coupling_size_MHz": 6.89, "highest_NQR_line_MHz": 1.47}, "Zn": {"Vzz_1e21_V_per_m2": -3.66, "asymmetry": 0.64, "isotope": "67Zn", "quadrupole_coupling_size_MHz": 10.8, "highest_NQR_line_MHz": 3.03}, "Si": {"Vzz_1e21_V_per_m2": -2.15, "asymmetry": 0.0}}}, "ground_state": {"method": "r²SCAN", "program": "our DFT code", "energy_above_hull_meV_per_atom": 0, "magnetic_order": "none"}, "notes_on_the_results": {"notes": ["At Pt, a coarser mesh of k-points changes the gradient by 11%.", "By Löwdin's projections, Pt's d orbitals hold 9.18 electrons, and dxy + dx²−y² − (dxz + dyz)/2 − dz² is −0.03, with z along the axis of Vzz. These counts move charge from anions to cations, so they compare only between sites with like neighbours, and to about 0.03 electron. A positive imbalance makes Vzz more positive, but uneven p orbitals, which aren't counted, often outweigh it.", "At Sc, Zn and Si, a coarser mesh of k-points may change the gradient by up to a quarter, or by 0.04 × 10²¹ V/m² where it is small."]}, "run_times": {"this_property": ["Our DFT code, r²SCAN single point with electric field gradients (9 atoms, 3,380 k-points, 800 eV cutoff): 49 s on 16 vCPUs (AMD EPYC).", "Our DFT code, r²SCAN single point with electric field gradients (9 atoms, 1,600 k-points, 800 eV cutoff): 75 s on 4 vCPUs (AMD EPYC).", "Our DFT code, r²SCAN single point (9 atoms, 768 k-points): 28 s on 4 vCPUs (AMD EPYC).", "Together these used 20 vCPU-minutes."]}}